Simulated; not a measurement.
{"formula": "Sr2CuRuO6", "space_group": "I4/m", "property": "electric field gradients and quadrupole couplings", "method": {"name": "r²SCAN+U (U = 3 eV on Cu)", "program": "dft", "known_error": "In our tests on 74 crystals, none a known magnet or with a U, 83 quadrupole couplings lay typically 10% from the measured ones, but small ones can be far off, and in four salts with nearly degenerate d orbitals Fe's Mössbauer splittings were mostly 1.6 to 3 times too large."}, "notes": ["The gradients are for atoms at rest. Vzz is the tensor's principal value of largest size. A coupling is the size of eQVzz/h, for the isotope's tabulated quadrupole moment Q (Stone, IAEA, INDC(NDS)-0833, 2021). A site's number counts its element's sites in the structure's order.", "The gradients are those of the magnetic state, whose order, uneven filling of the orbitals or slight distortion can give a site a gradient or an asymmetry that the structure's symmetry forbids. Where it makes a site's atoms differ, the largest is given. An NQR line leaves out the hyperfine field of that order, which would split it.", "The remaining notes are on the crystal's structure and ground state.", "r²SCAN+U can choose the wrong magnetic order, or give one to a crystal that really has none.", "With a U, an order of the d orbitals can distort a crystal far more than it really does."], "caution": "Some of these results are doubtful; see the notes after them.", "structure": {"cell": {"a": 5.344, "c": 8.506}, "sites": [["Sr", "4d", 0, 0.5, 0.25], ["Cu", "2a", 0, 0, 0], ["Ru", "2b", 0, 0, 0.5], ["O", "4e", 0, 0, 0.2728], ["O", "8h", 0.1992, 0.3076, 0]], "relaxed_in": "r²SCAN+U (U = 3 eV on Cu)", "starting_structure": "a calculated one from the Open Quantum Materials Database"}, "values": {"sites": {"Sr": {"Vzz_1e21_V_per_m2": -3.57, "asymmetry": 0.0, "isotope": "87Sr", "quadrupole_coupling_size_MHz": 26.3, "highest_NQR_line_MHz": 4.39}, "Cu": {"Vzz_1e21_V_per_m2": -17.7, "asymmetry": 0.0, "Vzz_axis": "along c", "isotope": "63Cu", "quadrupole_coupling_size_MHz": 94.3, "highest_NQR_line_MHz": 47.1}, "Ru": {"Vzz_1e21_V_per_m2": -5.89, "asymmetry": 0.0, "isotope": "101Ru", "quadrupole_coupling_size_MHz": 65.6, "highest_NQR_line_MHz": 19.7}, "O1": {"Vzz_1e21_V_per_m2": 6.23, "asymmetry": 0.0, "isotope": "17O", "quadrupole_coupling_size_MHz": 3.86, "highest_NQR_line_MHz": 1.16}, "O2": {"Vzz_1e21_V_per_m2": 7.48, "asymmetry": 0.32, "isotope": "17O", "quadrupole_coupling_size_MHz": 4.63, "highest_NQR_line_MHz": 1.36}}}, "ground_state": {"method": "r²SCAN+U", "program": "dft", "energy_above_hull_meV_per_atom": 15, "magnetic_order": "ferrimagnetic"}, "notes_on_the_results": {"notes": ["By Löwdin's projections, Cu's d orbitals hold 9.24 electrons, and dxy + dx²−y² − (dxz + dyz)/2 − dz² is −0.63, with z along the axis of Vzz. These counts move charge from anions to cations, so they compare only between sites with like neighbours, and to about 0.03 electron. A positive imbalance makes Vzz more positive, but uneven p orbitals, which aren't counted, often outweigh it.", "At Sr, Ru, O1 and O2, a coarser mesh of k-points may change the gradient by up to a quarter, or by 0.04 × 10²¹ V/m² where it is small.", "The remaining notes are on the crystal's structure and ground state.", "The crystal's relaxation began in space group R-3 with 10 atoms in the primitive cell, and didn't keep that symmetry, though it ended within 0.03 Å of some that it had lacked.", "The Cu and Ru ions lie on a symmetry axis and, by a rough count from the net moment, may have their d level partly filled, and no run started from a Jahn–Teller distortion that alternates from ion to ion. So r²SCAN+U could have missed a gap that needs such a distortion, or an order of the orbitals or charges.", "The electrons with a U may settle in several states, and this is the lowest that a search found in this cell.", "The crystal comes out as a metal with its U, which suits insulators: a U favours moments, and an order of charges or orbitals that would open a gap can be missed.", "The ground state leaves out spin–orbit coupling, which is strong on Ru, and can change or remove the moments, and with them the order and any gap."]}, "run_times": {"this_property": ["r²SCAN+U single point with electric field gradients, 2 runs (10 atoms, spin-polarised): 36 s (12×12×12 k-mesh) and 66 s (15×15×15 k-mesh) on 16 vCPUs (AMD EPYC).", "r²SCAN+U single point (10 atoms, 9×9×9 k-mesh, spin-polarised): 23 s on 16 vCPUs (AMD EPYC).", "Together these used 33 vCPU-minutes."]}}